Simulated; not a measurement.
{"property": "core-level binding energies and their shifts (XPS)", "surface": "bare monoclinic ZrO₂(-111)", "species": "CCTBA (dicobalt hexacarbonyl tert-butylacetylene), after a reaction on the surface. 2 of its O are each bonded to 1 Zr of the surface; 1 of its Co is bonded to 1 O of the surface. It has rearranged. Within the adsorbate 1 Co–C bond opened and 1 C–C and 1 Co–C bonds formed.", "structure_from": "r²SCAN+rVV10 in our DFT code relaxed it, after a search with a learned potential. That search was for the whole adsorbate and met this product on the way, so other products may lie lower, and the barrier to it wasn't calculated. In that functional it lies at -2.07 eV from the clean slab and the free adsorbate.", "series": ["Core levels of the products of the adsorption of CCTBA on bare oxides, changing the oxide", "Core levels of the products of the adsorption of CCTBA on monoclinic ZrO₂(-111), changing how the surface is ended"], "slab": "The slab was cut from the bulk crystal, with 3 trilayers, of which the lowest is held. Its back is bare and relaxed. Here its cell has 78 O, 36 Zr, 12 C, 2 Co and 10 H in all, on 1.33 nm², which makes 0.75 of the added species per nm².", "definition": "A binding energy is the energy that takes one electron out of that atom's core shell, with the other electrons relaxed and the nuclei held, as in the main line of an X-ray photoelectron spectrum (XPS). It counts from the clean face's vacuum level, with the substrate's own lines held where they are on the clean face, as spectra are aligned in practice. A measured spectrum counts from the sample's Fermi level, and so lies several eV lower, so it's the distances between the lines here, the substrate's included, that compare with one. A shift is this line less the other, so that a positive one is a higher binding energy. Its initial-state part is the change in the depth of the shell's Kohn–Sham level without a hole, and its final-state part is the rest, which is negative where the hole is better screened. Satellites, multiplets and vibrations are left out.", "method": "Plane-wave PAW DFT in VASP 6.6.1, in r²SCAN, HSE06 and PBEsol, all on that one structure, with a cutoff of 450 eV, real-space projectors, Gaussian smearing of 0.05 eV, the Γ point, and the Coulomb kernel cut off across the vacuum. The PAW files are O, Zr_sv, C, Co and H. Each energy is the difference of two self-consistent total energies, with and without the hole (ΔSCF). The hole is spherical and has no spin, and the rest of the core is frozen. The runs have no spin. The electron leaves the slab. Our own classical correction turns the thin slab, with a hole in every cell, into a thick solid with one hole. It treats the hole as a charge in a layered dielectric (after Komsa and Pasquarello, Phys. Rev. Lett. 110, 095505, 2013), whose permittivity is the slab's own answer to a field in r²SCAN. With a hole the bands' fillings are held, with few or no empty bands, so VASP's warnings of too few bands and of their order are expected. The energy is minimised until a step gains under 3 meV, or for at most 16 steps (twice, if those still gain over 30), in PBEsol from the ground state's orbitals, and then in each other functional from the last one's. That aims at the state which grows out of the ground state, though where the hole pulls an empty level down, electrons can drift into it. Charges are Bader's, from critic2, and count the hole's own. They're only a rough guide to a shift, since a hole makes its atom's basin swell, and the border between two atoms of one element moves easily. So a species' gain of Bader electrons overstates what the hole draws from the slab, most of all where its atom is bonded to the surface. A bond here is a distance within about 0.4 Å of the sum of two covalent radii.", "scale": "The calculation gives only differences, so each functional is made to match one measured line of each element, which no shift depends on: Co 2p3/2 at 778.06 eV from the Fermi level in CoTe₂ (as given by Shelke et al., 2025), with HSE06 made to match r²SCAN on CoCp(CO)2 gas instead; O 1s at 539.9 eV in H2O gas (as given by Ozaki et al., 2016); C 1s at 290.84 eV in CH4 gas (as given by Wang and Chong, 2025); Zr 3d5/2 at 178.8 eV from the Fermi level in zirconium (as given by the X-Ray Data Booklet), with HSE06 made to match r²SCAN on ZrCl4 gas instead. ", "known_errors": "Our lab check was on OH, water and small molecules on oxides, half of them on TiO₂. r²SCAN missed 14 measured shifts between two lines of one element in one sample by 0.30 eV on average, or 11% of their mean size (HSE06 by 0.31 eV and PBEsol by 0.29 eV), and by 1.1 at most, and had the right sign in 14 of the 14 of 0.2 eV or more. It missed 4 distances between lines of unlike elements by 0.34 eV on average, or 0.16% (HSE06 by 0.26 eV and PBEsol by 0.53 eV), and by 0.5 at most. That met our own marks. It had no case like this one, with such a species on this sort of substrate, so these values' errors may be larger. A transition metal's own line in a compound is less sure: r²SCAN missed 6 measured shifts of Ti, Cr, Fe and Co between gases by 0.45 eV on average, or 18% (HSE06 by 0.30 eV). The scale of Co and Zr is set in a metallic crystal, and carries over to other materials less well. On such scales r²SCAN's binding energies of gases were off from measurements by -0.1 to +0.1 eV for Sn, -1.2 to -0.3 eV for Ti, -1.1 to -0.3 eV for Cr, +0.3 to +0.4 eV for Fe and +0.2 to +0.9 eV for Co (at most 0.3%), and no other element was tested. A distance between such a line and another element's has that error too, and shifts between like compounds should be surer. On the molecules by which we chose the PAW files, r²SCAN's shifts differed on average from those of all-electron PySCF, whose whole core relaxes, by 0.04 eV for Co (5%; 2 molecules; 0.17 eV in the final-state part alone), 0.03 eV for O (2%; 8 molecules; 0.05 eV in the final-state part alone), 0.05 eV for C (1%; 10 molecules; 0.03 eV in the final-state part alone) and 0.05 eV for Zr (2%; 4 molecules; 0.05 eV in the final-state part alone). In tests on a few insulators and semiconductors, a line moved by 0.03 eV on average and 0.16 at most with the holes twice as far apart, at the same coverage (21 holes, in PBEsol); by 0.03 eV on average and 0.10 at most with a thicker slab (9 holes, in PBEsol); by 0.01 eV on average and 0.08 at most with a finer k-mesh (15 holes, in PBEsol); by 0.03 eV on average and 0.13 at most with a cutoff of 600 eV and exact projectors (9 holes, in r²SCAN). Between our thin slabs of one compound, the distance of the substrate's own lines from each other varies by up to about 0.4 eV (0.7 in SrTiO₃). No shift of a surface species from a free molecule was checked against measurements, and such a one also has the error of the face's vacuum level. The lines are for this coverage, and include the field of the species in the other cells. In three PBEsol tests outside metals, a quarter of the coverage moved a line by 0.14 to 0.37 eV, or 14 to 27% of the species' change to the vacuum level. A line also depends on its structure: bonds 0.02 Å shorter moved one molecule's Hf 4f by 0.22 eV.", "not_calculated": "The lines of 2 further sorts of atom in or beside the species.", "substrate": {"about": "Its own lines are of a hole on one atom near the clean slab's middle, which is only 4 Å under its outermost atoms, moved by their initial-state shifts to the mean of that element's atoms there.", "binding_energy_eV": {"Zr 3d5/2": {"r²SCAN": 186.73, "HSE06": 186.76, "PBEsol": 186.43}, "O 1s": {"r²SCAN": 535.15, "HSE06": 535.18, "PBEsol": 535.34}}, "standard_deviation_of_those_atoms'_levels_in_r²SCAN_eV": {"Zr": 0.09, "O": 0.29}, "electronic_permittivity_in_the_slab's_middle_in_r²SCAN": 4.9, "change_of_the_vacuum_level_from_the_clean_face's_in_r²SCAN_eV": -0.71}, "lines": [{"line": "Co 2p3/2", "atom": "Co1", "which_is": "Co in C12H10Co2O6, bonded to 4 C and Co, and to O of the surface", "atoms_like_it_with_itself": 1, "bond_lengths_ang": {"C": [1.74, 1.82, 1.93, 1.99], "Co": [2.46], "surface O": [1.95]}, "height_over_the_clean_face's_outermost_heavy_atom_ang": 1.8, "binding_energy_eV": {"r²SCAN": 786.52, "HSE06": 786.64, "PBEsol": 786.38}, "shifts": [{"from": "free CCTBA's Co bonded to 5 C and Co", "eV": {"r²SCAN": -0.35, "HSE06": -0.02, "PBEsol": -0.48}, "initial-state_part_in_r²SCAN_eV": 0.6, "final-state_part_in_r²SCAN_eV": -0.95}], "in_r²SCAN": {"bader_charge_without_and_with_the_hole_e": [0.76, 0.57], "species'_gain_of_bader_electrons_with_the_hole": 0.22, "correction_for_the_hole's_images_already_included_eV": 2.78}}, {"line": "O 1s", "atom": "O2", "which_is": "O in C12H10Co2O6, bonded to C, and to Zr of the surface", "atoms_like_it_with_itself": 1, "bond_lengths_ang": {"C": [1.24], "surface Zr": [2.22]}, "height_over_the_clean_face's_outermost_heavy_atom_ang": 1.1, "binding_energy_eV": {"r²SCAN": 536.88, "HSE06": 536.68, "PBEsol": 537.0}, "shifts": [{"from": "the substrate's own line", "eV": {"r²SCAN": 1.73, "HSE06": 1.51, "PBEsol": 1.66}, "initial-state_part_in_r²SCAN_eV": 1.25, "final-state_part_in_r²SCAN_eV": 0.48}, {"from": "free CCTBA's O bonded to C", "eV": {"r²SCAN": -2.64, "HSE06": -2.83, "PBEsol": -2.54}, "initial-state_part_in_r²SCAN_eV": -1.21, "final-state_part_in_r²SCAN_eV": -1.43}], "in_r²SCAN": {"bader_charge_without_and_with_the_hole_e": [-1.24, -0.77], "species'_gain_of_bader_electrons_with_the_hole": 0.17, "correction_for_the_hole's_images_already_included_eV": 2.72}}, {"line": "O 1s", "atom": "O3", "which_is": "O in C12H10Co2O6, bonded to C, and to Zr of the surface", "atoms_like_it_with_itself": 1, "bond_lengths_ang": {"C": [1.15], "surface Zr": [2.55]}, "height_over_the_clean_face's_outermost_heavy_atom_ang": 1.1, "doubt": "Its energy was slow to settle, probably as electrons drifted into a level that the hole pulls down. So every functional's value may include some or all of that transfer, and a measured line may be split, or lie higher. ", "binding_energy_eV": {"r²SCAN": 539.34, "HSE06": 539.34, "PBEsol": 539.33}, "shifts": [{"from": "the substrate's own line", "eV": {"r²SCAN": 4.19, "HSE06": 4.16, "PBEsol": 3.99}, "initial-state_part_in_r²SCAN_eV": 3.45, "final-state_part_in_r²SCAN_eV": 0.74}, {"from": "free CCTBA's O bonded to C", "eV": {"r²SCAN": -0.18, "HSE06": -0.17, "PBEsol": -0.21}, "initial-state_part_in_r²SCAN_eV": 1.0, "final-state_part_in_r²SCAN_eV": -1.18}], "in_r²SCAN": {"bader_charge_without_and_with_the_hole_e": [-1.21, -0.74], "species'_gain_of_bader_electrons_with_the_hole": 0.13, "correction_for_the_hole's_images_already_included_eV": 2.75}}, {"line": "C 1s", "atom": "C4", "which_is": "C in C12H10Co2O6, bonded to O and Co", "atoms_like_it_with_itself": 5, "bond_lengths_ang": {"O": [1.14], "Co": [1.77]}, "height_over_the_clean_face's_outermost_heavy_atom_ang": 4.5, "doubt": "Its energy was slow to settle, probably as electrons drifted into a level that the hole pulls down. So every functional's value may include some or all of that transfer, and a measured line may be split, or lie higher. ", "binding_energy_eV": {"r²SCAN": 292.94, "HSE06": 293.4, "PBEsol": 292.91}, "shifts": [{"from": "free CCTBA's C bonded to O and Co (the mean of 6 such atoms, at 293.23 eV in r²SCAN, which lie from 293.15 to 293.38)", "eV": {"r²SCAN": -0.29, "HSE06": -0.19, "PBEsol": -0.33}, "initial-state_part_in_r²SCAN_eV": 0.73, "final-state_part_in_r²SCAN_eV": -1.02}], "in_r²SCAN": {"bader_charge_without_and_with_the_hole_e": [1.0, 0.45], "species'_gain_of_bader_electrons_with_the_hole": 0.17, "range_of_the_like_atoms'_initial-state_shifts_from_this_one_eV": [-0.05, 0.23], "correction_for_the_hole's_images_already_included_eV": 2.88}}, {"line": "Co 2p3/2", "atom": "Co5", "which_is": "Co in C12H10Co2O6, bonded to 6 C and Co", "atoms_like_it_with_itself": 1, "bond_lengths_ang": {"C": [1.75, 1.76, 1.77, 1.97, 2.1, 2.31], "Co": [2.46]}, "height_over_the_clean_face's_outermost_heavy_atom_ang": 3.0, "binding_energy_eV": {"r²SCAN": 786.44, "HSE06": 786.3, "PBEsol": 786.41}, "shifts": [{"from": "free CCTBA's Co bonded to 5 C and Co", "eV": {"r²SCAN": -0.43, "HSE06": -0.36, "PBEsol": -0.45}, "initial-state_part_in_r²SCAN_eV": 0.66, "final-state_part_in_r²SCAN_eV": -1.09}], "in_r²SCAN": {"bader_charge_without_and_with_the_hole_e": [0.55, 0.4], "species'_gain_of_bader_electrons_with_the_hole": 0.18, "correction_for_the_hole's_images_already_included_eV": 2.8}}, {"line": "O 1s", "atom": "O6", "which_is": "O in C12H10Co2O6, bonded to C", "atoms_like_it_with_itself": 4, "bond_lengths_ang": {"C": [1.15]}, "height_over_the_clean_face's_outermost_heavy_atom_ang": 2.1, "doubt": "Its energy was slow to settle, probably as electrons drifted into a level that the hole pulls down. So every functional's value may include some or all of that transfer, and a measured line may be split, or lie higher. ", "binding_energy_eV": {"r²SCAN": 538.98, "HSE06": 539.12, "PBEsol": 538.9}, "shifts": [{"from": "the substrate's own line", "eV": {"r²SCAN": 3.83, "HSE06": 3.95, "PBEsol": 3.56}, "initial-state_part_in_r²SCAN_eV": 3.08, "final-state_part_in_r²SCAN_eV": 0.75}, {"from": "free CCTBA's O bonded to C", "eV": {"r²SCAN": -0.54, "HSE06": -0.39, "PBEsol": -0.64}, "initial-state_part_in_r²SCAN_eV": 0.62, "final-state_part_in_r²SCAN_eV": -1.16}], "in_r²SCAN": {"bader_charge_without_and_with_the_hole_e": [-1.14, -0.69], "species'_gain_of_bader_electrons_with_the_hole": 0.2, "range_of_the_like_atoms'_initial-state_shifts_from_this_one_eV": [-0.17, 0.28], "correction_for_the_hole's_images_already_included_eV": 2.75}}, {"line": "C 1s", "atom": "C7", "which_is": "C in C12H10Co2O6, bonded to O, C and 2 Co", "atoms_like_it_with_itself": 1, "bond_lengths_ang": {"O": [1.24], "C": [1.45], "Co": [1.99, 2.31]}, "height_over_the_clean_face's_outermost_heavy_atom_ang": 1.9, "doubt": "Its energy was slow to settle, probably as electrons drifted into a level that the hole pulls down. So every functional's value may include some or all of that transfer, and a measured line may be split, or lie higher. ", "binding_energy_eV": {"r²SCAN": 291.67, "HSE06": 291.79, "PBEsol": 291.79}, "shifts": [{"from": "free CCTBA's C bonded to O and Co (the mean of 6 such atoms, at 293.23 eV in r²SCAN, which lie from 293.15 to 293.38)", "eV": {"r²SCAN": -1.56, "HSE06": -1.8, "PBEsol": -1.46}, "initial-state_part_in_r²SCAN_eV": 0.16, "final-state_part_in_r²SCAN_eV": -1.72}], "in_r²SCAN": {"bader_charge_without_and_with_the_hole_e": [0.71, -0.2], "species'_gain_of_bader_electrons_with_the_hole": 0.19, "correction_for_the_hole's_images_already_included_eV": 2.78}}, {"line": "C 1s", "atom": "C8", "which_is": "C in C12H10Co2O6, bonded to 3 C and Co", "atoms_like_it_with_itself": 1, "bond_lengths_ang": {"C": [1.42, 1.45, 1.51], "Co": [2.1]}, "height_over_the_clean_face's_outermost_heavy_atom_ang": 3.4, "binding_energy_eV": {"r²SCAN": 290.23, "HSE06": 290.25, "PBEsol": 290.39}, "shifts": [{"from": "free CCTBA's C bonded to 2 C and 2 Co", "eV": {"r²SCAN": -0.09, "HSE06": -0.03, "PBEsol": -0.17}, "initial-state_part_in_r²SCAN_eV": 0.54, "final-state_part_in_r²SCAN_eV": -0.63}], "in_r²SCAN": {"bader_charge_without_and_with_the_hole_e": [-0.08, -1.15], "species'_gain_of_bader_electrons_with_the_hole": 0.18, "correction_for_the_hole's_images_already_included_eV": 2.84}}, {"line": "C 1s", "atom": "C9", "which_is": "C in C12H10Co2O6, bonded to H, C and 2 Co", "atoms_like_it_with_itself": 1, "bond_lengths_ang": {"H": [1.08], "C": [1.42], "Co": [1.93, 1.97]}, "height_over_the_clean_face's_outermost_heavy_atom_ang": 3.7, "binding_energy_eV": {"r²SCAN": 289.87, "HSE06": 289.88, "PBEsol": 290.08}, "shifts": [{"from": "free CCTBA's C bonded to H, C and 2 Co", "eV": {"r²SCAN": -0.32, "HSE06": -0.24, "PBEsol": -0.29}, "initial-state_part_in_r²SCAN_eV": 0.81, "final-state_part_in_r²SCAN_eV": -1.13}], "in_r²SCAN": {"bader_charge_without_and_with_the_hole_e": [-0.29, -1.1], "species'_gain_of_bader_electrons_with_the_hole": 0.21, "correction_for_the_hole's_images_already_included_eV": 2.83}}, {"line": "Zr 3d5/2", "atom": "Zr10", "which_is": "surface Zr bonded to 6 O, and to O of the species", "atoms_like_it_with_itself": 2, "bond_lengths_ang": {"O": [2.05, 2.12, 2.13, 2.13, 2.16, 2.16], "species O": [2.55]}, "height_over_the_clean_face's_outermost_heavy_atom_ang": -1.4, "binding_energy_eV": {"r²SCAN": 186.81, "HSE06": 186.87, "PBEsol": 186.5}, "shifts": [{"from": "the substrate's own line", "eV": {"r²SCAN": 0.08, "HSE06": 0.11, "PBEsol": 0.07}, "initial-state_part_in_r²SCAN_eV": 0.07, "final-state_part_in_r²SCAN_eV": 0.01}], "in_r²SCAN": {"bader_charge_without_and_with_the_hole_e": [2.64, 2.69], "range_of_the_like_atoms'_initial-state_shifts_from_this_one_eV": [0.0, 0.1], "correction_for_the_hole's_images_already_included_eV": 2.41}}, {"line": "O 1s", "atom": "O11", "which_is": "surface O bonded to 2 Zr, and to Co of the species", "atoms_like_it_with_itself": 1, "bond_lengths_ang": {"Zr": [2.06, 2.08], "species Co": [1.95]}, "height_over_the_clean_face's_outermost_heavy_atom_ang": 0.0, "binding_energy_eV": {"r²SCAN": 534.77, "HSE06": 534.72, "PBEsol": 534.97}, "shifts": [{"from": "the substrate's own line", "eV": {"r²SCAN": -0.38, "HSE06": -0.46, "PBEsol": -0.37}, "initial-state_part_in_r²SCAN_eV": -0.26, "final-state_part_in_r²SCAN_eV": -0.12}], "in_r²SCAN": {"bader_charge_without_and_with_the_hole_e": [-1.22, -0.78], "correction_for_the_hole's_images_already_included_eV": 2.55}}], "agreement_of_the_functionals": {"shifts_whose_sign_they_agree_on": 11, "shifts_whose_sign_they_disagree_on": 0, "other_shifts_within_0.1_eV_of_zero_in_one_or_more": 3, "their_mean_span": "0.20 eV, or 17% of the shifts' mean size"}, "clean_face's_top_atoms'_binding_energies_in_r²SCAN_eV": ["O bonded to 2 Zr, 0.0 Å deep: 534.21", "Zr bonded to 6 O, 1.4 Å deep: 186.75", "O bonded to 3 Zr, 0.4 Å deep: 534.88", "Zr bonded to 7 O, 1.4 Å deep: 186.50", "O bonded to 4 Zr, 2.1 Å deep: 535.05", "O bonded to 3 Zr, 0.9 Å deep: 534.73", "O bonded to 3 Zr, 2.5 Å deep: 534.99"], "structure": {"about": "In Å, with z along the outward normal. The atoms with lines are numbered, and the rest of the species and the slab's nearest atoms follow.", "cell_ang": [[11.97, 0.0, 0.0], [-4.981, 11.115, 0.0], [0.0, 0.0, 26.0]], "atoms": ["Co1 0.00 0.00 0.00", "O2 -1.01 -2.73 -0.73", "O3 1.81 -3.78 -0.76", "C4 2.15 -2.08 2.71", "Co5 1.42 -1.64 1.16", "O6 -2.81 0.58 0.22", "C7 -0.60 -1.89 0.08", "C8 -0.62 -1.94 1.53", "C9 -0.14 -0.63 1.81", "Zr10 1.73 -4.30 -3.25", "O11 0.67 -0.06 -1.83", "C -2.78 -2.98 2.02", "C -1.28 -2.99 2.39", "C -1.11 -2.66 3.87", "C -0.70 -4.38 2.09", "C 0.66 1.66 0.34", "O 0.99 2.71 0.64", "C -1.70 0.37 0.02", "O 2.66 -2.37 3.69", "C 1.72 -2.94 0.03", "C 2.56 -0.38 0.68", "O 3.41 0.36 0.45", "H -3.31 -3.70 2.64", "H -2.93 -3.24 0.98", "H -3.21 -1.99 2.20", "H -1.57 -1.70 4.12", "H -1.61 -3.42 4.48", "H -0.06 -2.63 4.17", "H -0.78 -4.62 1.03", "H 0.35 -4.43 2.38", "H -1.25 -5.14 2.65", "H -0.21 -0.10 2.76", "O -0.19 -4.82 -2.79", "Zr 1.83 -0.85 -3.35", "Zr -0.88 0.94 -2.80", "O 2.15 -6.30 -3.79", "O 1.36 -4.38 -5.35", "O 2.96 -2.71 -3.98", "O 0.58 -2.47 -3.16", "O 3.70 -4.73 -2.47", "Zr -1.44 -3.04 -2.89", "O 0.15 0.21 -4.35", "O -2.07 -0.89 -2.45", "O 0.50 2.57 -2.68", "O -2.65 -4.65 -2.29", "O 3.65 -0.92 -2.29", "O 2.83 1.09 -3.79", "Zr 2.49 -6.23 -5.89", "O 3.01 -8.31 -2.30", "Zr 2.67 -2.77 -6.14", "O 3.80 -4.64 -6.03", "Zr 4.86 -2.82 -2.75", "Zr 4.23 -6.75 -3.01"]}, "run_times": ["the ground state of a slab in VASP, in PBEsol and then r²SCAN and then HSE06, with its answer to a field (138 atoms): 4,113 s on 16 vCPUs (AMD EPYC).", "a core hole of a slab in VASP, in PBEsol and then r²SCAN and then HSE06, 11 runs (138 atoms): 2,614 to 5,260 s each on 16 vCPUs (AMD EPYC, Intel Xeon)."]}